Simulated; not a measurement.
{"material": "amorphous SiO₂/largely crystalline HfO₂ with an oxide layer of 50% Ce and 50% Li", "family": "dipole layers between amorphous silica and largely crystalline hafnia", "design": {"dopant": "Li", "codopant": "Ce", "share": 50}, "added_cations_1e14_per_cm2": {"Ce": 3.63, "Li": 3.63}, "method": "Learned potentials made this structure. NEP89 quenched the two films, and PET-MAD relaxed them, and then, with every mass set to 25 u, melted the middle of the stack at 5000 K, held it at 3200 K for 4.5 ps, cooled it to 1400 K in 9 ps and then to 100 K, and relaxed it. r²SCAN at 500 eV (PAW, Γ point, dipole correction) then relaxed it for up to 12 steps, towards 0.12 eV/Å. Atoms tagged 0 stayed where the potentials put them, and those tagged 2 moved as one body. The undoped stacks' and crystalline oxides' values were calculated beforehand in the DFT code, with the same PAW files. A threshold shift is the vacuum step of a blank, which is the same stack with a layer of HfO₂, less this stack's.", "check_against_measurements": "This method missed its check: for six elements, differences between mean shifts were 0.32 V off, where 0.25 was allowed and predicting no change gives 0.44. That supports a large change's direction, and not its size. The other quantities are unchecked. No measured shift was compared for Ce. No measured shift was compared for Li.", "limits": "There is no silicon channel, gate metal or fixed charge, and the layer was put at the interface by hand. The potentials have no explicit long-range electrostatics. PET-MAD's energies favour large dipoles more than r²SCAN's do, so it probably exaggerates differences between layers. The slab's free faces can set its gap. The melt's height is fixed by an assumed volume for each oxide, which the added thickness mostly repeats.", "note": "This is one small glass. Its step scatters from glass to glass by 0.6 to 1.2 V, depending on the layer, so only the mean of many is a prediction. A state's shares are as the DFT code divides it among the atoms, and another division would give other shares.", "zero_of_the_shifts": "The blank only adds HfO₂ to HfO₂, which should shift nothing, yet its vacuum step lies 0.26 ± 0.05 V from that of the stack with no layer, for an unknown cause. So the zero of these shifts is unsure by about that much, and those from the blank were mostly more negative than the measured ones.", "threshold_shift_of_all_cells_V": {"mean": -0.729, "standard_error": 0.064, "cells": 121, "mean_from_the_stack_with_no_layer": -0.467}, "r2SCAN": {"vacuum_step_hafnia_less_silica_eV": -1.448, "slab_gap_eV": 1.813, "highest_filled_state_shares": {"Si": 0.0, "O": 0.92, "Hf": 0.04, "Ce": 0.01, "Li": 0.02}, "lowest_empty_state_shares": {"Si": 0.0, "O": 0.04, "Hf": 0.0, "Ce": 0.96, "Li": 0.0}, "threshold_shift_V": 0.055, "largest_force_left_eV_per_angstrom": 0.1, "dopants": {"Ce": {"effective_coordination_number": 4.27, "oxygen_bond_angstrom": 2.197, "share_of_its_oxygens_on_Si": 0.35, "share_of_its_oxygens_on_Hf": 0.7}, "Li": {"effective_coordination_number": 3.28, "oxygen_bond_angstrom": 1.958, "share_of_its_oxygens_on_Si": 0.36, "share_of_its_oxygens_on_Hf": 0.71}}, "Si_O_Si_bridges": 42, "oxygens_on_one_Si": 12, "O_O_bonds": 0}, "structure_from_the_learned_potentials": {"cell_angstrom": [10.5, 10.5, 28.0], "elements": "Si O O O O O O O O O Si Si O Si O O O O O Si O O Si Si Si O O Si O O O O O Si Si Si Si O O O Si O Si O O Si O Si O O O O O O O Si Si O O Si O Si Si O O Si O O O O O Si Hf Hf O Hf Hf O O O Hf O Hf O O O O O O O O O O O Hf Hf O O O O O O O O O O O Hf O O O Hf O Hf Hf O Hf O O Hf O Hf Hf O O Hf O O Hf O O Hf Hf O Hf O O O Hf O Hf O O Hf O O Ce O O O Li Li Li Ce Ce O O Li O Ce O O", "tags": "010010000000111110100001100110100011110101010110101010110010011000011110111212122212222222211122112221121221121212111212122211122111212111121221111111111111111111", "positions_angstrom": [[1.001, 0.464, 6.077], [0.853, 9.064, 9.648], [0.733, 9.462, 5.45], [10.414, 1.648, 5.735], [6.743, 7.653, 14.907], [9.079, 9.995, 8.414], [3.467, 5.588, 7.289], [7.79, 6.24, 5.089], [2.524, 7.428, 5.464], [0.857, 7.606, 7.402], [3.625, 1.691, 6.54], [9.263, 5.832, 5.671], [8.744, 1.246, 12.07], [5.537, 8.034, 15.858], [7.254, 3.554, 11.932], [5.912, 9.237, 17.02], [4.415, 5.5, 11.205], [1.061, 4.887, 7.638], [0.543, 10.445, 12.526], [0.24, 6.236, 8.031], [2.949, 3.075, 7.027], [9.174, 3.035, 7.768], [0.988, 7.881, 5.799], [7.937, 4.902, 11.284], [2.864, 5.415, 10.749], [4.939, 6.402, 5.14], [7.831, 2.153, 5.711], [10.341, 1.155, 11.619], [0.032, 6.52, 9.596], [4.55, 7.909, 7.221], [4.798, 2.076, 9.896], [6.599, 3.22, 7.768], [0.977, 0.293, 7.682], [2.572, 4.368, 7.901], [7.425, 2.041, 11.396], [0.086, 10.286, 8.922], [0.945, 7.628, 10.366], [7.558, 9.206, 10.355], [10.41, 6.859, 5.079], [2.431, 6.965, 10.347], [3.802, 6.824, 6.256], [7.839, 2.169, 9.845], [9.294, 2.764, 6.145], [7.994, 4.717, 9.646], [5.089, 1.95, 5.873], [5.487, 6.706, 11.069], [2.769, 4.359, 9.503], [7.906, 3.385, 8.745], [0.639, 2.412, 12.201], [3.947, 0.714, 7.774], [4.499, 10.271, 10.302], [9.305, 6.053, 7.296], [0.019, 0.952, 10.054], [6.349, 5.993, 7.251], [3.43, 1.101, 15.114], [4.569, 1.141, 11.272], [7.565, 9.588, 8.744], [6.233, 4.165, 5.314], [9.287, 8.852, 13.728], [6.339, 5.727, 5.644], [6.504, 0.295, 8.519], [4.987, 0.676, 8.999], [0.256, 8.876, 13.087], [2.498, 0.951, 5.629], [7.126, 8.416, 7.725], [6.422, 2.822, 6.181], [9.533, 4.225, 5.419], [9.377, 5.058, 11.947], [5.594, 7.133, 9.515], [3.406, 1.344, 12.325], [5.17, 7.892, 12.114], [5.906, 7.376, 7.956], [1.791, 2.896, 18.843], [9.042, 3.14, 18.741], [5.131, 1.216, 17.952], [8.963, 7.039, 22.492], [5.74, 8.076, 18.791], [1.96, 8.293, 20.908], [3.75, 8.927, 19.029], [1.963, 0.319, 21.103], [3.712, 9.705, 21.392], [5.462, 8.293, 20.91], [10.415, 3.811, 15.914], [0.215, 5.889, 22.916], [3.712, 3.082, 22.863], [8.962, 5.567, 21.106], [0.212, 8.329, 22.865], [5.461, 3.043, 20.907], [7.208, 3.081, 22.862], [7.212, 8.332, 22.868], [3.714, 0.642, 22.916], [9.462, 3.159, 14.272], [3.681, 3.885, 19.13], [7.193, 1.42, 15.947], [3.713, 4.454, 21.392], [0.212, 9.704, 21.394], [9.899, 7.508, 16.712], [0.081, 1.714, 19.048], [0.213, 3.081, 22.861], [7.211, 0.642, 22.921], [1.963, 3.044, 20.907], [8.91, 9.971, 17.23], [0.258, 4.211, 19.352], [3.713, 5.892, 22.919], [0.105, 7.065, 19.244], [8.962, 8.294, 20.91], [5.464, 0.318, 21.102], [0.302, 0.403, 17.451], [5.473, 4.123, 17.082], [5.461, 5.568, 21.103], [0.238, 5.595, 14.779], [7.212, 9.704, 21.396], [1.655, 9.164, 16.976], [1.964, 7.039, 22.49], [5.613, 3.045, 18.74], [2.212, 1.2, 17.808], [7.071, 0.396, 17.621], [8.961, 0.317, 21.107], [7.428, 7.041, 18.517], [5.463, 1.789, 22.49], [7.082, 10.32, 13.91], [8.962, 1.79, 22.492], [5.462, 7.039, 22.492], [7.211, 5.892, 22.916], [4.228, 8.716, 15.218], [1.96, 1.477, 13.875], [1.622, 3.902, 17.096], [0.213, 0.642, 22.917], [1.964, 1.791, 22.49], [9.178, 4.609, 17.273], [0.26, 9.573, 19.15], [1.77, 8.138, 18.8], [7.211, 4.455, 21.392], [2.05, 6.588, 17.527], [0.213, 4.455, 21.391], [6.14, 1.157, 11.852], [7.224, 4.268, 19.274], [9.648, 2.113, 16.853], [9.111, 8.153, 18.555], [1.965, 5.569, 21.1], [0.39, 4.355, 13.032], [3.708, 8.332, 22.862], [8.962, 3.043, 20.908], [1.171, 7.238, 15.722], [2.937, 6.229, 15.11], [7.446, 1.853, 18.864], [7.114, 8.924, 12.555], [1.914, 4.984, 11.958], [0.554, 0.694, 15.235], [0.35, 7.841, 11.844], [8.594, 7.767, 15.273], [3.506, 7.778, 13.741], [0.214, 5.629, 18.169], [3.617, 5.091, 16.663], [8.766, 1.028, 14.755], [7.146, 9.496, 19.265], [5.1, 6.952, 17.069], [7.338, 5.357, 17.654], [1.62, 3.311, 14.45], [3.67, 10.418, 16.729], [1.434, 8.462, 14.108], [6.986, 6.192, 11.56]]}, "structure_after_r2SCAN": {"cell_angstrom": [10.5, 10.5, 28.0], "elements": "Si O O O O O O O O O Si Si O Si O O O O O Si O O Si Si Si O O Si O O O O O Si Si Si Si O O O Si O Si O O Si O Si O O O O O O O Si Si O O Si O Si Si O O Si O O O O O Si Hf Hf O Hf Hf O O O Hf O Hf O O O O O O O O O O O Hf Hf O O O O O O O O O O O Hf O O O Hf O Hf Hf O Hf O O Hf O Hf Hf O O Hf O O Hf O O Hf Hf O Hf O O O Hf O Hf O O Hf O O Ce O O O Li Li Li Ce Ce O O Li O Ce O O", "tags": "010010000000111110100001100110100011110101010110101010110010011000011110111212122212222222211122112221121221121212111212122211122111212111121221111111111111111111", "positions_angstrom": [[1.001, 0.464, 6.077], [0.861, 9.084, 9.634], [0.733, 9.462, 5.45], [10.414, 1.648, 5.735], [7.078, 7.675, 14.805], [9.079, 9.995, 8.414], [3.467, 5.588, 7.289], [7.79, 6.24, 5.089], [2.524, 7.428, 5.464], [0.857, 7.606, 7.402], [3.625, 1.691, 6.54], [9.263, 5.832, 5.671], [8.892, 1.307, 12.057], [5.899, 8.128, 15.768], [7.358, 3.572, 11.949], [6.326, 9.316, 16.906], [4.496, 5.548, 11.187], [1.061, 4.887, 7.638], [0.715, 10.515, 12.452], [0.24, 6.236, 8.031], [2.949, 3.075, 7.027], [9.174, 3.035, 7.768], [0.988, 7.881, 5.799], [8.014, 4.923, 11.272], [2.96, 5.475, 10.679], [4.939, 6.402, 5.14], [7.831, 2.153, 5.711], [10.487, 1.226, 11.574], [0.065, 6.536, 9.6], [4.55, 7.909, 7.221], [4.89, 2.09, 9.868], [6.599, 3.22, 7.768], [0.977, 0.293, 7.682], [2.572, 4.368, 7.901], [7.54, 2.06, 11.406], [0.086, 10.296, 8.914], [1.022, 7.642, 10.319], [7.589, 9.209, 10.353], [10.41, 6.859, 5.079], [2.515, 6.999, 10.211], [3.802, 6.824, 6.256], [7.876, 2.169, 9.842], [9.294, 2.764, 6.145], [8.017, 4.72, 9.639], [5.089, 1.95, 5.873], [5.575, 6.748, 11.075], [2.832, 4.363, 9.492], [7.906, 3.385, 8.745], [0.777, 2.493, 12.131], [3.947, 0.714, 7.774], [4.559, 10.287, 10.302], [9.305, 6.053, 7.296], [0.066, 0.997, 10.008], [6.349, 5.993, 7.251], [3.693, 1.242, 15.029], [4.711, 1.16, 11.236], [7.565, 9.588, 8.744], [6.233, 4.165, 5.314], [9.536, 8.935, 13.705], [6.339, 5.727, 5.644], [6.504, 0.295, 8.519], [5.001, 0.682, 8.981], [0.488, 8.949, 13.031], [2.498, 0.951, 5.629], [7.126, 8.416, 7.725], [6.422, 2.822, 6.181], [9.533, 4.225, 5.419], [9.463, 5.106, 11.908], [5.63, 7.172, 9.522], [3.558, 1.404, 12.276], [5.298, 7.932, 12.137], [5.906, 7.376, 7.956], [2.233, 2.989, 18.732], [9.468, 3.227, 18.656], [5.54, 1.304, 17.859], [9.409, 7.108, 22.383], [6.156, 8.15, 18.691], [2.406, 8.362, 20.799], [4.176, 9.021, 18.921], [2.409, 0.387, 20.994], [4.158, 9.774, 21.283], [5.908, 8.362, 20.801], [10.792, 3.886, 15.84], [0.661, 5.958, 22.807], [4.158, 3.151, 22.754], [9.408, 5.635, 20.997], [0.658, 8.398, 22.756], [5.907, 3.112, 20.798], [7.654, 3.15, 22.753], [7.658, 8.4, 22.758], [4.16, 0.711, 22.807], [9.714, 3.235, 14.255], [4.117, 3.973, 19.036], [7.566, 1.522, 15.899], [4.158, 4.523, 21.282], [0.658, 9.773, 21.285], [10.283, 7.613, 16.609], [0.522, 1.802, 18.96], [0.659, 3.15, 22.752], [7.657, 0.711, 22.812], [2.409, 3.113, 20.798], [9.307, 10.072, 17.139], [0.709, 4.291, 19.244], [4.159, 5.96, 22.81], [0.537, 7.155, 19.127], [9.407, 8.362, 20.801], [5.91, 0.387, 20.993], [0.696, 0.498, 17.371], [5.864, 4.232, 16.979], [5.907, 5.637, 20.994], [0.537, 5.695, 14.698], [7.658, 9.773, 21.287], [2.071, 9.256, 16.862], [2.41, 7.107, 22.381], [6.034, 3.141, 18.634], [2.623, 1.282, 17.697], [7.48, 0.477, 17.57], [9.407, 0.386, 20.998], [7.834, 7.126, 18.386], [5.909, 1.858, 22.381], [7.347, 10.377, 13.882], [9.408, 1.858, 22.382], [5.908, 7.108, 22.383], [7.657, 5.961, 22.807], [4.63, 8.843, 15.082], [2.195, 1.574, 13.804], [2.047, 3.98, 16.974], [0.659, 0.71, 22.808], [2.409, 1.86, 22.381], [9.608, 4.717, 17.214], [0.688, 9.652, 19.041], [2.197, 8.227, 18.684], [7.657, 4.524, 21.282], [2.46, 6.677, 17.392], [0.659, 4.524, 21.282], [6.262, 1.161, 11.844], [7.647, 4.355, 19.159], [10.044, 2.207, 16.79], [9.529, 8.228, 18.454], [2.411, 5.638, 20.991], [0.518, 4.446, 12.96], [4.154, 8.401, 22.753], [9.407, 3.112, 20.799], [1.534, 7.333, 15.617], [3.296, 6.333, 14.95], [7.866, 1.938, 18.787], [7.286, 8.942, 12.572], [2.006, 5.093, 11.892], [0.852, 0.762, 15.154], [0.524, 7.859, 11.833], [8.943, 7.803, 15.188], [3.843, 7.897, 13.616], [0.666, 5.706, 18.072], [4.019, 5.178, 16.467], [9.083, 1.096, 14.668], [7.563, 9.563, 19.163], [5.434, 7.058, 16.965], [7.781, 5.434, 17.542], [1.858, 3.41, 14.325], [4.076, 10.537, 16.61], [1.72, 8.581, 14.009], [7.064, 6.213, 11.557]]}, "run_times": ["melt and quench of 2 cells with the learned potential PET-MAD, 64 runs (162 atoms): 2,129 to 5,358 s each on 4 vCPUs (AMD EPYC, Intel Xeon).", "r²SCAN relaxation, 128 runs (162 atoms): 332 to 5,263 s each on 16 vCPUs (AMD EPYC, Intel Xeon).", "HSE06 single point, 4 runs (162 atoms): 456 to 1,578 s each on 16 vCPUs (AMD EPYC, Intel Xeon)."]}